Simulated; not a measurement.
{"formula": "Y3CBr5", "space_group": "P-1", "property": "relaxed structure and formation energy", "method": {"name": "r²SCAN+rVV10", "program": "dft"}, "notes": ["A learned potential took the relaxation's first steps, and DFT finished it. No distortion of lower symmetry was looked for, except any that an order of spins or orbitals brings, so the crystal may be unstable against one.", "The hull is built from a list of measured and predicted phases of these elements, in the same method. Most of those were relaxed by a learned potential and then loosely by DFT, which in a few left the potential's cell as it was.", "In our tests the cohesive energies of 22 transition metals missed by 0.4 eV per atom on average, and a compound carries its elements' errors in proportion.", "A label such as Y1 counts that element's sites, in the structure's order.", "The formation energy is relative to hcp Y (ferromagnetic in r²SCAN+rVV10, unlike the real metal; the moments lower that metal by about 40 meV per Y atom), graphite and solid Br₂."], "caution": "Some of these results are doubtful; see the notes after them.", "structure": {"cell": {"a": 7.234, "b": 8.683, "c": 8.786, "alpha": 107.65, "beta": 96.97, "gamma": 105.23}, "sites": [["Y", "2i", 0.025, 0.2201, 0.4177], ["Y", "2i", 0.1094, 0.5414, 0.2678], ["Y", "2i", 0.3948, 0.6505, 0.6974], ["C", "2i", 0.0978, 0.5337, 0.5463], ["Br", "2i", 0.0926, 0.8736, 0.319], ["Br", "2i", 0.1805, 0.2262, 0.137], ["Br", "2i", 0.2594, 0.5864, 0.9688], ["Br", "2i", 0.3553, 0.9722, 0.7818], ["Br", "2i", 0.4551, 0.3116, 0.5909]], "relaxed_in": "r²SCAN+rVV10", "before_relaxation": {"source": "a guess, made by putting other elements into another crystal's structure, and relaxing or resizing it with learned potentials", "space_group": "P-1", "cell": {"a": 7.267, "b": 8.767, "c": 8.875, "alpha": 107.53, "beta": 96.59, "gamma": 104.65}, "sites": [["Y", "2i", 0.0245, 0.2217, 0.4152], ["Y", "2i", 0.1109, 0.544, 0.2699], ["Y", "2i", 0.3901, 0.649, 0.6986], ["C", "2i", 0.0969, 0.5307, 0.5452], ["Br", "2i", 0.0888, 0.874, 0.3238], ["Br", "2i", 0.1904, 0.2327, 0.1425], ["Br", "2i", 0.2507, 0.5866, 0.9688], ["Br", "2i", 0.3476, 0.9675, 0.7819], ["Br", "2i", 0.4564, 0.3146, 0.5883]]}}, "values": {"formation_energy_eV_per_atom": -1.816, "energy_above_hull_meV_per_atom": 0, "cohesive_energy_eV_per_atom": 4.94, "band_gap_eV": 0.55, "gap_is_direct": false, "least_direct_gap_eV": 0.61, "density_g_per_cm3": 4.55, "volume_Å3_per_atom": 27.51, "magnetic_order": "none", "dimensions_of_bonding": 3, "is_polar": false, "nearest_neighbours_Å": {"C–C": 1.42, "Y–C": 2.18, "Y–Br": 2.77}, "neighbours": {"Y1 and Y2": "2 C at 2.46 to 2.49 Å (33° apart), 5 Br at 2.82 to 3.07 Å and 2 Y at 3.33 to 3.38 Å", "Y3": "1 C at 2.18 Å and 5 Br at 2.77 to 2.99 Å [YCBr₅ octahedron, angles 84 to 95°]", "C": "1 C at 1.42 Å and 5 Y (1 at 2.18 and 4 at 2.46 to 2.49 Å)", "Br1 and Br2": "3 Y at 2.82 to 3.06 Å", "Br3": "3 Y (1 at 2.84, 1 at 2.89 and 1 at 3.05 Å)", "Br4": "2 Y at 2.77 and 2.84 Å (81° apart)", "Br5": "4 Y at 2.95 to 3.07 Å"}, "lowest_mixture_of_other_formulas": [{"formula": "Y5C2Br9", "space_group": "P2_1/c", "share_of_atoms": 0.533, "formation_energy_eV_per_atom": -1.829, "structure_is_by_analogy": true}, {"formula": "Y7C2Br10", "space_group": "C2/m", "share_of_atoms": 0.422, "formation_energy_eV_per_atom": -1.762, "structure_is_by_analogy": true}, {"formula": "YBr3", "space_group": "C2/m", "share_of_atoms": 0.044, "formation_energy_eV_per_atom": -2.13, "structure_is_from": "the Materials Project"}], "energy_above_that_mixture_meV_per_atom": -2}, "notes_on_the_results": {"notes": ["With a gap as narrow as this crystal's, r²SCAN+rVV10 can put the wrong valley lowest, as it does in Ge.", "Through its 2 C and 5 Br, Y1 shares faces with 2 Y, edges with 5 Y, and corners with 2 Y. Through its 2 C and 5 Br, Y2 shares faces with 2 Y, edges with 5 Y, and corners with 3 Y. Through its 1 C and 5 Br, Y3 shares edges with 7 Y, and a corner with 1 Y (Y–Br–Y 176°).", "Learned potentials relaxed some other structures of this formula and put them higher, and DFT didn't calculate them. The nearest is in space group C2/c, and is estimated to lie about 80 meV per atom higher.", "The relaxed crystal is itself among the listed phases, one built by analogy with a form of Pr₃CBr₅.", "No moments survive from a start with parallel spins.", "The band gap is indirect, from the zone-boundary point k = (0.5, −0.5, 0) to the zone-boundary point k = (0.5, 0, −0.5). The least direct gap lies at the zone-boundary point k = (0.5, −0.5, 0). Here k is in the reciprocal axes of the conventional cell.", "At its size, the gap in r²SCAN+rVV10 is typically 20 to 40% too narrow, by our tests, and can be under half the real one."], "on_the_method": {"known_error": "On compounds with a large volume per atom in our tests, it missed measured formation enthalpies by 0.06 eV per atom and volumes by 1.7% on average. Its competing phases and elements may have used any of our builds. Put on one zero, their energies agreed within 0.13 meV per atom in nine of ten, but about one magnetic run in fifty ended in another state."}}, "run_times": {"relaxation_and_ground_state": ["The learned potential PET-MAD, first guess at the structure, which DFT may not use (18 atoms): 17 s on 4 vCPUs (AMD EPYC).", "r²SCAN+rVV10 single point, 3 runs (18 atoms): from 7 s (96 k-points) to 22 s (36 k-points, spin-polarised) on 16 vCPUs, summing to 37 s.", "r²SCAN+rVV10 relaxation (18 atoms, 36 k-points, 6 steps): 9 s on 16 vCPUs (AMD EPYC).", "r²SCAN+rVV10 single point with band energies, 2 runs (18 atoms, 60 k-points): 7 s (bands at 23 k-points) and 12 s (bands at 155 k-points) on 16 vCPUs (AMD EPYC).", "Together these used 18 vCPU-minutes."]}}